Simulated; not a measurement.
{"material": "amorphous SiO₂/largely crystalline HfO₂ with an oxide layer of 75% P and 25% Ge", "family": "dipole layers between amorphous silica and largely crystalline hafnia", "design": {"dopant": "P", "codopant": "Ge", "share": 25}, "added_cations_1e14_per_cm2": {"Ge": 1.81, "P": 5.44}, "method": "Learned potentials made this structure. NEP89 quenched the two films, and PET-MAD relaxed them, and then, with every mass set to 25 u, melted the middle of the stack at 5000 K, held it at 3200 K for 4.5 ps, cooled it to 1400 K in 9 ps and then to 100 K, and relaxed it. r²SCAN at 500 eV (PAW, Γ point, dipole correction) then relaxed it for up to 12 steps, towards 0.12 eV/Å. Atoms tagged 0 stayed where the potentials put them, and those tagged 2 moved as one body. The undoped stacks' and crystalline oxides' values were calculated beforehand in the DFT code, with the same PAW files. A threshold shift is the vacuum step of a blank, which is the same stack with a layer of HfO₂, less this stack's. In trials with P alone, no chain of bonds joined the silica to the hafnia in 3 of 16 cells. The shift of such a cell is that of two separate faces with the oxide between them, and not of a bonded gate stack.", "check_against_measurements": "This method missed its check: for six elements, differences between mean shifts were 0.32 V off, where 0.25 was allowed and predicting no change gives 0.44. That supports a large change's direction, and not its size. The other quantities are unchecked. No measured shift was compared for Ge. No measured shift was compared for P.", "limits": "There is no silicon channel, gate metal or fixed charge, and the layer was put at the interface by hand. The potentials have no explicit long-range electrostatics. PET-MAD's energies favour large dipoles more than r²SCAN's do, so it probably exaggerates differences between layers. The slab's free faces can set its gap. The melt's height is fixed by an assumed volume for each oxide, which the added thickness mostly repeats.", "note": "This is one small glass. Its step scatters from glass to glass by 0.6 to 1.2 V, depending on the layer, so only the mean of many is a prediction. A state's shares are as the DFT code divides it among the atoms, and another division would give other shares.", "zero_of_the_shifts": "The blank only adds HfO₂ to HfO₂, which should shift nothing, yet its vacuum step lies 0.26 ± 0.05 V from that of the stack with no layer, for an unknown cause. So the zero of these shifts is unsure by about that much, and those from the blank were mostly more negative than the measured ones. This layer's mean shift is negative from the blank and positive from the stack with no layer, so the calculation doesn't show which way it moves a threshold.", "threshold_shift_of_all_cells_V": {"mean": -0.185, "standard_error": 0.107, "cells": 119, "mean_from_the_stack_with_no_layer": 0.08}, "r2SCAN": {"vacuum_step_hafnia_less_silica_eV": -2.646, "slab_gap_eV": 2.965, "highest_filled_state_shares": {"O": 0.94, "Si": 0.04, "Hf": 0.02, "P": 0.0, "Ge": 0.0}, "lowest_empty_state_shares": {"O": 0.41, "Si": 0.0, "Hf": 0.59, "P": 0.0, "Ge": 0.0}, "threshold_shift_V": 0.824, "largest_force_left_eV_per_angstrom": 0.062, "dopants": {"Ge": {"effective_coordination_number": 3.94, "oxygen_bond_angstrom": 1.749, "share_of_its_oxygens_on_Si": 0.14, "share_of_its_oxygens_on_Hf": 0.14}, "P": {"effective_coordination_number": 3.86, "oxygen_bond_angstrom": 1.538, "share_of_its_oxygens_on_Si": 0.09, "share_of_its_oxygens_on_Hf": 0.59}}, "Si_O_Si_bridges": 46, "oxygens_on_one_Si": 5, "O_O_bonds": 0}, "structure_from_the_learned_potentials": {"cell_angstrom": [10.5, 10.5, 30.0], "elements": "O O Si O O O O O O Si Si Si Si O O Si O Si O O O Si Si O O Si O O Si O O O O Si O Si Si O O Si O O O O O O O O Si O O O Si O O O O Si Si Si Si O Si Si O O O O O Si O O Hf O O Hf O Hf Hf O O O Hf Hf O O Hf O Hf O Hf O O O Hf O Hf O O O O O Hf O O O O O O O O O O O O O O O O Hf O O Hf Hf O O O Hf O O Hf Hf O O O Hf O O Hf Hf O Hf Hf Hf P P O O O P O O O P P O O O O O O P Ge O O Ge O O O O O", "tags": "110010010100100011101110111010101001111001101001011001010110000100111010212121212121211122222212111112212222111211112111111211222211222212212122111111111111111111111111111", "positions_angstrom": [[0.149, 3.58, 13.172], [4.548, 8.507, 9.938], [0.344, 5.976, 6.227], [9.718, 9.804, 5.415], [3.718, 1.818, 9.788], [4.152, 6.838, 7.914], [7.251, 0.693, 5.3], [10.006, 5.195, 11.279], [0.529, 8.757, 7.534], [7.062, 10.124, 12.51], [0.458, 9.596, 8.906], [3.5, 6.407, 6.487], [5.941, 5.842, 12.65], [6.832, 5.11, 6.777], [0.654, 3.058, 7.958], [5.507, 4.121, 6.645], [7.098, 0.199, 9.72], [9.445, 8.656, 11.233], [8.024, 5.382, 9.252], [6.113, 8.684, 7.919], [1.16, 2.406, 10.43], [4.868, 2.998, 9.593], [8.536, 5.698, 10.762], [4.323, 5.068, 6.03], [9.714, 8.017, 17.377], [1.829, 9.272, 11.397], [2.129, 5.019, 11.86], [5.189, 3.599, 8.153], [0.168, 2.061, 9.194], [5.562, 2.706, 5.773], [7.27, 5.512, 11.806], [8.28, 10.356, 7.503], [7.579, 1.074, 12.057], [6.818, 10.139, 8.186], [4.544, 0.043, 5.383], [2.568, 1.775, 10.966], [3.538, 4.23, 11.832], [5.56, 9.747, 12.072], [9.658, 9.486, 9.866], [5.759, 1.071, 5.937], [3.595, 9.379, 7.534], [5.365, 7.236, 12.159], [6.283, 2.554, 10.172], [9.48, 6.137, 7.156], [3.169, 2.686, 12.175], [8.721, 3.647, 7.507], [3.735, 7.748, 5.525], [1.698, 9.015, 9.799], [0.486, 8.895, 5.9], [9.108, 1.89, 9.589], [8.876, 7.27, 10.716], [1.92, 6.02, 6.704], [4.563, 8.34, 8.338], [8.298, 3.158, 11.461], [1.916, 9.595, 5.455], [4.216, 4.286, 10.368], [0.292, 7.362, 5.33], [4.636, 8.52, 11.539], [7.686, 1.775, 10.485], [8.717, 0.44, 6.032], [3.476, 9.358, 5.905], [0.119, 4.393, 5.748], [10.071, 3.192, 6.742], [0.614, 4.937, 12.443], [9.642, 1.796, 6.03], [0.574, 0.648, 8.53], [3.096, 8.508, 12.062], [2.191, 0.336, 11.578], [4.704, 4.815, 12.798], [8.234, 5.179, 7.644], [8.277, 9.112, 12.252], [5.866, 0.78, 7.533], [6.66, 5.914, 23.174], [5.19, 6.279, 18.242], [4.911, 7.028, 22.883], [6.066, 8.009, 18.271], [6.658, 4.541, 24.646], [3.415, 2.097, 19.274], [1.412, 3.251, 24.274], [3.735, 0.976, 20.855], [3.162, 4.542, 24.645], [5.214, 2.071, 18.518], [8.411, 8.501, 24.27], [8.749, 3.001, 13.295], [1.413, 9.756, 22.687], [2.819, 5.95, 17.189], [8.224, 4.326, 20.579], [8.685, 0.216, 18.905], [3.159, 5.914, 23.171], [3.16, 9.791, 24.646], [10.161, 0.668, 23.17], [10.16, 4.544, 24.646], [3.161, 2.101, 24.7], [6.661, 7.351, 24.699], [4.908, 9.809, 20.552], [1.412, 4.505, 22.69], [9.801, 6.927, 19.107], [10.28, 8.435, 20.364], [10.151, 5.913, 20.938], [0.705, 6.226, 13.499], [5.821, 9.964, 18.686], [8.409, 4.506, 22.691], [8.411, 3.25, 24.273], [1.515, 7.596, 18.611], [10.161, 2.102, 24.698], [3.16, 7.35, 24.696], [4.911, 1.779, 22.883], [10.161, 7.354, 24.698], [6.764, 0.138, 21.037], [3.48, 4.092, 19.87], [1.49, 2.457, 19.954], [8.409, 9.755, 22.686], [7.325, 8.068, 16.551], [10.033, 0.456, 21.081], [0.751, 5.114, 18.809], [3.013, 9.156, 20.398], [8.41, 7.03, 22.882], [2.855, 6.231, 20.983], [6.668, 5.573, 21.084], [6.96, 1.302, 18.365], [3.668, 8.312, 17.382], [6.807, 3.442, 14.432], [10.018, 1.799, 19.639], [6.66, 0.665, 23.173], [7.842, 2.992, 17.311], [10.039, 3.463, 20.827], [10.16, 9.794, 24.639], [1.412, 8.501, 24.27], [4.91, 9.752, 22.689], [1.412, 1.782, 22.883], [8.521, 9.607, 20.534], [1.428, 4.347, 20.576], [4.912, 4.503, 22.688], [6.661, 2.101, 24.699], [6.661, 9.792, 24.645], [4.911, 8.498, 24.272], [7.089, 5.172, 16.459], [8.41, 1.782, 22.882], [3.16, 0.665, 23.174], [1.699, 7.988, 20.86], [1.41, 7.031, 22.881], [4.888, 5.681, 20.047], [10.16, 5.916, 23.174], [4.912, 3.25, 24.272], [1.502, 1.698, 16.96], [8.781, 8.298, 16.225], [0.326, 5.162, 16.119], [8.719, 4.852, 14.459], [1.431, 1.394, 15.538], [2.439, 7.484, 17.325], [2.281, 3.186, 17.226], [7.947, 7.869, 19.365], [8.005, 2.485, 19.857], [7.468, 4.368, 17.779], [7.262, 4.806, 14.884], [2.445, 0.897, 17.888], [8.643, 5.154, 18.504], [6.446, 5.966, 14.253], [7.072, 0.678, 16.416], [6.468, 4.343, 18.921], [5.315, 7.822, 20.2], [7.918, 0.35, 15.225], [1.534, 4.747, 17.296], [6.996, 10.183, 14.185], [9.324, 7.434, 15.058], [0.407, 6.598, 15.124], [1.548, 7.709, 16.016], [0.143, 1.906, 17.691], [0.393, 8.785, 12.028], [8.991, 9.766, 15.723], [8.786, 1.409, 14.616]]}, "structure_after_r2SCAN": {"cell_angstrom": [10.5, 10.5, 30.0], "elements": "O O Si O O O O O O Si Si Si Si O O Si O Si O O O Si Si O O Si O O Si O O O O Si O Si Si O O Si O O O O O O O O Si O O O Si O O O O Si Si Si Si O Si Si O O O O O Si O O Hf O O Hf O Hf Hf O O O Hf Hf O O Hf O Hf O Hf O O O Hf O Hf O O O O O Hf O O O O O O O O O O O O O O O O Hf O O Hf Hf O O O Hf O O Hf Hf O O O Hf O O Hf Hf O Hf Hf Hf P P O O O P O O O P P O O O O O O P Ge O O Ge O O O O O", "tags": "110010010100100011101110111010101001111001101001011001010110000100111010212121212121211122222212111112212222111211112111111211222211222212212122111111111111111111111111111", "positions_angstrom": [[0.037, 3.404, 13.084], [4.524, 8.454, 9.938], [0.344, 5.976, 6.227], [9.718, 9.804, 5.415], [3.669, 1.764, 9.736], [4.152, 6.838, 7.914], [7.251, 0.693, 5.3], [9.951, 4.955, 11.109], [0.529, 8.757, 7.534], [7.023, 10.054, 12.399], [0.458, 9.596, 8.906], [3.5, 6.407, 6.487], [5.896, 5.84, 12.605], [6.832, 5.11, 6.777], [0.654, 3.058, 7.958], [5.507, 4.121, 6.645], [7.108, 0.179, 9.722], [9.454, 8.6, 11.201], [7.958, 5.4, 9.228], [6.113, 8.684, 7.919], [1.145, 2.384, 10.438], [4.82, 2.946, 9.552], [8.517, 5.633, 10.726], [4.323, 5.068, 6.03], [9.521, 7.676, 17.235], [1.802, 9.264, 11.414], [2.041, 4.9, 11.814], [5.189, 3.599, 8.153], [0.159, 2.06, 9.189], [5.562, 2.706, 5.773], [7.23, 5.54, 11.761], [8.28, 10.356, 7.503], [7.638, 1.005, 12.043], [6.818, 10.139, 8.186], [4.544, 0.043, 5.383], [2.555, 1.735, 10.944], [3.484, 4.186, 11.77], [5.5, 9.793, 11.967], [9.64, 9.434, 9.835], [5.759, 1.071, 5.937], [3.595, 9.379, 7.534], [5.374, 7.29, 12.228], [6.206, 2.467, 10.172], [9.48, 6.137, 7.156], [3.19, 2.636, 12.146], [8.721, 3.647, 7.507], [3.735, 7.748, 5.525], [1.683, 9.015, 9.815], [0.486, 8.895, 5.9], [9.099, 1.898, 9.602], [9.043, 7.149, 10.746], [1.92, 6.02, 6.704], [4.563, 8.34, 8.338], [8.16, 3.138, 11.446], [1.916, 9.595, 5.455], [4.143, 4.233, 10.306], [0.292, 7.362, 5.33], [4.597, 8.512, 11.533], [7.649, 1.746, 10.449], [8.717, 0.44, 6.032], [3.476, 9.358, 5.905], [0.119, 4.393, 5.748], [10.071, 3.192, 6.742], [0.507, 4.745, 12.315], [9.642, 1.796, 6.03], [0.574, 0.648, 8.53], [3.065, 8.48, 12.066], [2.177, 0.32, 11.599], [4.623, 4.854, 12.704], [8.234, 5.179, 7.644], [8.192, 9.006, 12.122], [5.866, 0.78, 7.533], [6.474, 5.567, 23.013], [4.997, 5.894, 18.079], [4.726, 6.681, 22.722], [5.797, 7.654, 18.067], [6.473, 4.194, 24.485], [3.115, 1.739, 19.179], [1.227, 2.904, 24.113], [3.461, 0.583, 20.743], [2.976, 4.195, 24.484], [4.909, 1.67, 18.422], [8.226, 8.154, 24.109], [8.648, 2.779, 13.234], [1.228, 9.409, 22.526], [2.619, 5.591, 17.02], [7.824, 3.854, 20.446], [8.461, -0.097, 18.736], [2.974, 5.567, 23.01], [2.975, 9.444, 24.485], [9.975, 0.321, 23.009], [9.975, 4.197, 24.486], [2.976, 1.754, 24.54], [6.476, 7.004, 24.538], [4.673, 9.426, 20.4], [1.227, 4.158, 22.529], [9.566, 6.601, 18.953], [10.055, 8.172, 20.14], [10.288, 5.758, 20.794], [0.476, 6.072, 13.328], [5.586, 9.6, 18.548], [8.224, 4.159, 22.53], [8.226, 2.903, 24.112], [1.335, 7.234, 18.461], [9.976, 1.756, 24.537], [2.974, 7.003, 24.535], [4.726, 1.432, 22.722], [9.976, 7.007, 24.537], [6.537, -0.229, 20.882], [3.229, 3.741, 19.698], [1.204, 2.14, 19.892], [8.224, 9.408, 22.525], [7.131, 7.792, 16.415], [9.803, 0.178, 20.921], [0.503, 4.761, 18.577], [2.813, 8.712, 20.286], [8.225, 6.683, 22.721], [2.69, 5.872, 20.843], [6.427, 5.258, 20.934], [6.666, 0.936, 18.269], [3.506, 7.931, 17.255], [6.595, 3.222, 14.308], [9.757, 1.516, 19.473], [6.475, 0.318, 23.012], [7.666, 2.65, 17.271], [9.726, 3.32, 20.478], [9.975, 9.447, 24.478], [1.226, 8.154, 24.109], [4.725, 9.405, 22.528], [1.227, 1.435, 22.722], [8.31, 9.288, 20.347], [1.214, 4.096, 20.378], [4.726, 4.156, 22.527], [6.476, 1.754, 24.538], [6.476, 9.445, 24.484], [4.726, 8.151, 24.111], [6.893, 4.839, 16.384], [8.225, 1.435, 22.721], [2.975, 0.318, 23.013], [1.421, 7.604, 20.716], [1.225, 6.684, 22.72], [4.65, 5.353, 19.889], [9.974, 5.569, 23.013], [4.726, 2.903, 24.111], [1.252, 1.345, 16.822], [8.588, 8.03, 16.097], [0.132, 4.879, 15.906], [8.558, 4.585, 14.412], [1.187, 0.956, 15.424], [2.254, 7.124, 17.184], [2.039, 2.828, 17.04], [7.728, 7.544, 19.212], [7.654, 2.027, 19.837], [7.227, 4.022, 17.689], [7.088, 4.554, 14.784], [2.152, 0.552, 17.803], [8.34, 4.834, 18.478], [6.362, 5.8, 14.224], [6.836, 0.382, 16.322], [6.186, 3.924, 18.799], [5.096, 7.455, 20.016], [7.769, 0.134, 15.173], [1.314, 4.404, 17.079], [6.913, 10.0, 14.069], [9.128, 7.212, 14.902], [0.206, 6.355, 14.972], [1.381, 7.41, 15.884], [-0.105, 1.605, 17.542], [0.358, 8.811, 12.043], [8.813, 9.522, 15.684], [8.636, 1.24, 14.671]]}, "run_times": ["melt and quench of 2 cells with the learned potential PET-MAD, 64 runs (171 atoms): 2,592 to 8,457 s each on 4 vCPUs (AMD EPYC, Intel Xeon).", "r²SCAN relaxation, 127 runs (171 atoms): 116 to 1,870 s each on 16 vCPUs (AMD EPYC, Intel Xeon).", "HSE06 single point, 4 runs (171 atoms): 499 to 594 s each on 16 vCPUs (AMD EPYC)."]}